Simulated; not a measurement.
{"formula": "Y5Mg4Ru", "space_group": "P4/mmm", "property": "relaxed structure and formation energy", "method": {"name": "r²SCAN", "program": "dft", "known_error": "On alloys and other crystals with few anions or none in our tests, it missed measured formation enthalpies by 0.05 eV per atom and volumes by 1.5% on average. Its competing phases and elements may have used any of our builds. Put on one zero, their energies agreed within 0.13 meV per atom in nine of ten, but about one magnetic run in fifty ended in another state."}, "notes": ["A learned potential took the relaxation's first steps, and DFT finished it. No distortion of lower symmetry was looked for, except any that an order of spins or orbitals brings, so the crystal may be unstable against one.", "The hull is built from a list of measured and predicted phases of these elements, in the same method. Most of those were relaxed by a learned potential and then loosely by DFT, which in a few left the potential's cell as it was.", "In our tests the cohesive energies of 22 transition metals missed by 0.4 eV per atom on average, and a compound carries its elements' errors in proportion.", "The states at the Fermi level are averaged over about 0.1 eV.", "A label such as Y1 counts that element's sites, in the structure's order.", "The formation energy is relative to hcp Y (ferromagnetic in r²SCAN, unlike the real metal; the moments lower that metal by about 40 meV per Y atom), hcp Mg and hcp Ru.", "Our list of phases has no other structure of this formula, so none was compared."], "caution": "Some of these results are doubtful; see the notes after them.", "structure": {"cell": {"a": 3.584, "c": 20.176}, "sites": [["Y", "1a", 0, 0, 0], ["Y", "2g", 0, 0, 0.2071], ["Y", "2g", 0, 0, 0.4209], ["Mg", "2h", 0.5, 0.5, 0.1035], ["Mg", "2h", 0.5, 0.5, 0.3109], ["Ru", "1d", 0.5, 0.5, 0.5]], "relaxed_in": "r²SCAN", "before_relaxation": {"source": "a calculated one from the Alexandria database", "space_group": "P4/mmm", "cell": {"a": 3.606, "c": 19.874}, "sites": [["Y", "1a", 0, 0, 0], ["Y", "2g", 0, 0, 0.206], ["Y", "2g", 0, 0, 0.4193], ["Mg", "2h", 0.5, 0.5, 0.1029], ["Mg", "2h", 0.5, 0.5, 0.3092], ["Ru", "1d", 0.5, 0.5, 0.5]]}}, "values": {"formation_energy_eV_per_atom": -0.162, "energy_above_hull_meV_per_atom": 22, "cohesive_energy_eV_per_atom": 3.54, "band_gap_eV": 0.0, "states_at_fermi_level_per_eV_per_atom": 0.78, "unenhanced_sommerfeld_coefficient_mJ_per_K2_per_mol_of_atoms": 1.84, "density_g_per_cm3": 4.12, "volume_Å3_per_atom": 25.91, "magnetic_order": "ferromagnetic", "kind_of_order_is_decided_in_this_method": false, "net_moment_μB_per_formula_unit": 0.61, "dimensions_of_bonding": 3, "is_polar": false, "nearest_neighbours_Å": {"Y–Ru": 2.99, "Y–Mg": 3.28}, "neighbours": {"Y1": "8 Mg at 3.28 Å and 4 Y at 3.58 Å [cuboctahedron]", "Y2": "8 Mg (4 at 3.28 and 4 at 3.29 Å) and 4 Y at 3.58 Å [cuboctahedron]", "Y3": "4 Ru at 2.99 Å, 5 Y (1 at 3.19 and 4 at 3.58 Å) and 4 Mg at 3.37 Å", "Mg1": "8 Y at 3.28 Å and 4 Mg at 3.58 Å [cuboctahedron]", "Mg2": "8 Y (4 at 3.29 and 4 at 3.37 Å) and 4 Mg at 3.58 Å", "Ru": "8 Y at 2.99 Å [cube]"}, "shortest_distances_of_other_pairs_Å": {"Ru–Ru": 3.58, "Mg–Ru": 3.82}, "lowest_mixture_of_other_formulas": [{"formula": "YMg2", "space_group": "P6_3/mmc", "share_of_atoms": 0.45, "formation_energy_eV_per_atom": -0.108, "structure_is_from": "the Materials Project"}, {"formula": "Y5Ru2", "space_group": "C2/c", "share_of_atoms": 0.35, "formation_energy_eV_per_atom": -0.323, "structure_is_from": "the Materials Project"}, {"formula": "YMg", "space_group": "Pm-3m", "share_of_atoms": 0.2, "formation_energy_eV_per_atom": -0.112, "structure_is_from": "the Materials Project"}], "energy_above_that_mixture_meV_per_atom": 22}, "notes_on_the_results": {"notes": ["The relaxed crystal is itself among the listed phases, one from Alexandria.", "The magnetic order is undecided, since the lowest states are too close to rank with confidence. DFT often gives a metal weak moments that the real one lacks, so this one's may not be real."]}, "run_times": {"relaxation_and_ground_state": ["The learned potential PET-MAD, first guess at the structure, which DFT may not use (10 atoms): 10 s on 4 vCPUs (AMD EPYC).", "r²SCAN single point, 10 runs (10 atoms): from 13 s (162 k-points, light settings) to 2.4 min (162 k-points, spin-polarised, light settings) on 4 vCPUs (AMD EPYC), summing to 5.6 min.", "r²SCAN single point, 13 runs (spin-polarised): from 16 s (10 atoms, 392 k-points) to 86 s (20 atoms, 196 k-points) on 16 vCPUs (AMD EPYC), summing to 6.7 min.", "r²SCAN relaxation (10 atoms, 144 k-points, spin-polarised, 5 steps): 26 s on 16 vCPUs (AMD EPYC).", "r²SCAN single point with band energies (10 atoms, 392 k-points, bands at 100 k-points, spin-polarised): 30 s on 16 vCPUs (AMD EPYC).", "Together these used 2.4 vCPU-hours."]}}